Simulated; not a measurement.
{"formula": "BaYAuSe3", "space_group": "P2_1/m", "property": "band gap", "method": {"name": "HSE06, without phonons or spin–orbit coupling, but for the values that name the coupling", "program": "dft", "known_error": "In our tests on 150 semiconductors to which it gave 1 to 4 eV, HSE06 missed the measured gap by 0.3 eV on average, and was up to about 1 eV too narrow in ionic ones."}, "notes": ["The change that spin–orbit coupling makes to the gap is from HSE06 made self-consistent with it.", "Coordinates of k are in the reciprocal axes of the conventional cell."], "caution": "The crystal's structure or ground state is in some doubt; see the notes after the results.", "values": {"band_gap_eV": 1.21, "gap_type": "indirect", "valence_top_at": "Γ", "conduction_bottom_at": "zone-boundary point k = (0, 0, 0.5)", "least_direct_gap_eV": 1.26, "least_direct_gap_at": "Γ", "band_gap_with_spin_orbit_eV": 1.17, "least_direct_gap_with_spin_orbit_eV": 1.22}, "structure": {"cell": {"a": 8.549, "b": 4.199, "c": 9.481, "beta": 105.96}, "sites": [["Ba", "2e", 0.2069, 0.25, 0.2513], ["Y", "2e", 0.6803, 0.25, 0.1616], ["Au", "2e", 0.098, 0.25, 0.5895], ["Se", "2e", 0.0987, 0.25, 0.8684], ["Se", "2e", 0.5534, 0.25, 0.8479], ["Se", "2e", 0.7366, 0.25, 0.471]], "relaxed_in": "r²SCAN+rVV10", "starting_structure": "a calculated one from the Alexandria database"}, "ground_state": {"method": "r²SCAN+rVV10", "program": "dft", "energy_above_hull_meV_per_atom": 32, "band_gap_eV": 0.7, "band_gap_with_spin_orbit_eV": 0.66, "magnetic_order": "none"}, "notes_on_the_results": {"notes": ["The remaining notes are on the crystal's structure and ground state.", "Another structure of this formula, one built by analogy with a form of BaGdAuSe₃, in space group Cmcm, lies 16 meV per atom below the crystal."]}, "run_times": {"this_property": ["HSE06 single point with band energies, 2 runs (12 atoms): 14 s (12 k-points, bands at 1 k-point) and 38 s (48 k-points, bands at 2 k-points) on 16 vCPUs (AMD EPYC).", "HSE06+SOC single point with band energies (12 atoms, 12 k-points, bands at 1 k-point): 46 s on 32 vCPUs (AMD EPYC).", "Together these used 38 vCPU-minutes."]}}